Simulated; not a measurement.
{"molecule": "PH2(OiPr)", "what": "How isopropoxyphosphine ionises, takes up an electron and breaks into ions, in the gas", "formula": "C3H9OP", "ligands": {"OiPr": "isopropoxo"}, "about": "Each species is calculated as one molecule in vacuum, in its lowest form found. Molecules are chosen to fill series, and some have never been made.", "series": ["The ions of MH2(OiPr), in the gas", "The ions of P(OiPr)X2, in the gas", "The ions of PH2X, in the gas", "The ions of PH₃₋ₙ(OiPr)ₙ, in the gas", "Ions by the loss of H from MH2(OiPr), in the gas", "Ions by the loss of X from P(OiPr)X2, in the gas", "Ions by the loss of H from PH2X, in the gas", "Ions by the loss of H from PH₃₋ₙ(OiPr)ₙ, in the gas", "Ions by the loss of OiPr from MH2(OiPr), in the gas", "Ions by the loss of OiPr from P(OiPr)X2, in the gas", "Ions by the loss of X from PH2X, in the gas"], "method": {"program": "PySCF 2.15.1, with density fitting. Our own code converges most of its orbitals, by direct minimisation, moves the atoms, and does some of its sums in a faster order.", "structures": "Relaxed in ωB97X-D3(BJ) and def2-TZVP (def2-SVP on C and H past 12 atoms), with core potentials beyond Kr, and with diffuse s and p functions for an anion. Differences of its forces gave the harmonic vibrations. Hirshfeld's charges and spins rest on spherical, spin-restricted Hartree–Fock atoms in their ground configurations, with fractional fillings.", "search": "A neutral's shapes, conformers and spins were searched with the learned potential OrbMol-v2, and then with DFT. Each ion was relaxed in its likely spins, first in def2-SVP, from the neutral's structure, from forms that the potential proposed and, with up to 8 atoms, from stretched and bent ones. It's the lowest form that any start reached, even if its bonds changed. Other isomers weren't searched for, and may lie lower.", "energies": "Differences of single points on those structures, with all electrons and scalar relativity (X2C), in x2c-TZVPPall with diffuse s, p and d functions (on H, x2c-TZVPall with a diffuse s). Each electronic state is the lowest found in ωB97X-D3(BJ), and the other methods start from it. Open shells are unrestricted, and so is a singlet where that was found to lower it. The main method is ωB97M-V, whose VV10 term is added after convergence, and B2GP-PLYP is a double hybrid. Each species has the spin that is lowest in ωB97M-V, unless all three other functionals put another lower. PBE0, and r²SCAN more so, tend to spread a hole or an extra electron too widely, which makes such ions too stable. An anion counts only if it holds its electron, in ωB97M-V and at its own structure, since the energy of one that doesn't depends on the basis.", "CCSD(T)": "On BHandHLYP's determinant of the same state, in x2c-QZVPPall with diffuse s to f functions (on H, x2c-TZVPPall with diffuse s and p). The empty orbitals are cut to the natural ones with fillings over about 10⁻⁴, and MP2 adds the rest. The valence is correlated, with the outer core of groups 1 to 12 and the filled d shell of groups 13 and 14. It isn't extrapolated to a complete basis.", "shared_terms": "Every method's value includes the same spin–orbit shift, from two-component X2C with Boettger's screening, in a split-valence basis, with 30% exact and 70% non-collinear Slater exchange, whose spin part is scaled where a transition metal's spin would otherwise change. In tests that scaling itself lowered a state by up to 0.14 eV (2% of an ionisation energy), and which states had it isn't recorded. The shift can also miss much of a degenerate level's lowering, which matters most in small radicals of heavy metals. Adiabatic values and thresholds are for 0 K, with the same unscaled zero-point energies. Vertical ones have none. An affinity is positive where the anion lies below the neutral.", "neutrals_whose_search_was_refined_in_PBE0-D3(BJ)_in_dft": ["PH2(OiPr)", "PH2", "OiPr"]}, "checks_against_measurements": ["On 58 measured vertical ionisation energies of main-group molecules (all closed-shell, and mostly halides, hydrides and organics), ωB97M-V is off by a mean of 0.14 eV (1.3%), which passes the limit of 3% that was set beforehand, as do its trends. It had no case like this one, so this counts as unchecked.", "On 34 measured adiabatic ionisation energies of main-group molecules (mostly small hydrides, halides and alkyls, and none of Ga, In, Sn or Zn), ωB97M-V is off by a mean of 0.16 eV (1.6%), which passes the limit of 3% that was set beforehand, as do its trends. It had no case like this one, so this counts as unchecked.", "On 16 measured thresholds of dissociative ionisation (of halomethanes, three hydrides and three carbonyls), ωB97M-V is off by a mean of 0.25 eV (2.1%), which passes the limit of 3% that was set beforehand, as do its trends. It had no case like this one, so this counts as unchecked.", "Vertical affinities and the other thresholds have no check of their own."], "check_of_the_search": "120 of these molecules, of up to 25 atoms, were drawn at random and calculated again from other starts, with twice the search. Of 63 main-group ones, 59 kept their ionisation energies and adiabatic affinity within 0.05 eV (about 0.5% of an ionisation energy), and in 1 a value changed by over 0.2 eV or only one search found the ion. Of 57 with a transition metal, 54 kept their ionisation energies and adiabatic affinity within 0.05 eV (about 0.5% of an ionisation energy), and in none a value changed by over 0.2 eV or only one search found the ion.", "check_in_a_second_code": "Psi4 1.11 repeated ωB97M-V's single points for 56 small molecules drawn at random, from its own first guess and with no search for the electronic state. Of 99 adiabatic ionisation energies and affinities, 88 agree within 0.02 eV (about 0.2% of an ionisation energy, or 1% of an affinity), and 9 differ by over 0.1 eV. In 8 of those Psi4's total energies are the higher, as they would be if it stopped in a higher state. The median difference is 0.3 meV. ", "ionisation": {"vertical_ionisation_energy": {"eV": {"ωB97M-V": 9.74, "PBE0-D3(BJ)": 9.56, "r²SCAN-D4": 9.45, "B2GP-PLYP-D3(BJ)": 9.63, "CCSD(T)": 9.77}, "agreement": "They agree on its sign, and span 0.32 eV (3% of ωB97M-V's).", "of_which_eV": {"spin–orbit": 0.0}}, "adiabatic_ionisation_energy": {"eV": {"ωB97M-V": 8.6, "PBE0-D3(BJ)": 8.43, "r²SCAN-D4": 8.32, "B2GP-PLYP-D3(BJ)": 8.46, "CCSD(T)": 8.63}, "agreement": "They agree on its sign, and span 0.31 eV (4% of ωB97M-V's).", "of_which_eV": {"zero-point": -0.01, "spin–orbit": 0.0}}, "the_ion's_relaxation_from_the_neutral's_structure_in_ωB97M-V_eV": -1.13, "the_orbital_that_is_emptied_in_ωB97M-V": {"percent_on": {"P 3p": 62, "P 3s": 15, "H 1s": 11, "O 2p": 6, "C 2p": 4}, "rms_radius_Å": 1.6, "without_that_electron_it_is_a": "doublet"}}, "attachment": {"notes": ["At the neutral's structure, PH2(OiPr)⁻ isn't bound in these calculations, so no vertical affinity is given.", "No form of PH2(OiPr)⁻ was found that holds its electron and lies less than 1 eV above PH2(OiPr), in ωB97X-D3(BJ) and without zero-point energy."]}, "breaking": {"a_threshold_is": "The least energy that an electron has to bring, for two parts at rest in their lowest forms. An ion can appear later than that, since no barrier or rate of breaking is calculated, and attachment happens only at the molecule's resonances, which aren't calculated either. A negative threshold means that the step gives out energy. To break a bond into neutrals or an ion pair, an electron usually has to excite the molecule first, which can take several eV more than the energy given. Only the breaks that are listed were calculated, and another, such as one within a ligand or the loss of H2 or HX, may need less.", "breaks": [{"parts": [{"species": "PH(OiPr)", "name": "hydrido(isopropoxo)phosphorus", "spins": {"PH(OiPr)": "doublet", "PH(OiPr)⁺": "singlet", "PH(OiPr)⁻": "singlet"}, "in_ωB97M-V_eV": {"adiabatic ionisation energy": 7.46, "adiabatic electron affinity": 0.84}}, {"species": "H", "name": "hydrogen atom", "spins": {"H": "doublet", "H⁺": "singlet", "H⁻": "singlet"}, "in_ωB97M-V_eV": {"adiabatic ionisation energy": 13.45, "adiabatic electron affinity": 0.76}}], "thresholds": [{"bond dissociation energy at 0 K": "PH2(OiPr) → PH(OiPr) + H", "eV": {"ωB97M-V": 3.27, "PBE0-D3(BJ)": 3.12, "r²SCAN-D4": 3.11, "B2GP-PLYP-D3(BJ)": 3.16, "CCSD(T)": 3.26}, "agreement": "They agree on its sign, and span 0.16 eV (5% of ωB97M-V's).", "of_which_eV": {"zero-point": -0.27, "spin–orbit": 0.0}}, {"dissociative ionisation": "e⁻ + PH2(OiPr) → PH(OiPr)⁺ + H + 2 e⁻", "eV": {"ωB97M-V": 10.74, "PBE0-D3(BJ)": 10.8, "r²SCAN-D4": 10.81, "B2GP-PLYP-D3(BJ)": 10.68, "CCSD(T)": 10.8}, "agreement": "They agree on its sign, and span 0.13 eV (1% of ωB97M-V's).", "of_which_eV": {"zero-point": -0.25, "spin–orbit": 0.0}, "dissociation_energy_of_PH2(OiPr)⁺_into_these_in_ωB97M-V_eV": 2.14}, {"dissociative ionisation": "e⁻ + PH2(OiPr) → PH(OiPr) + H⁺ + 2 e⁻", "eV": {"ωB97M-V": 16.73, "PBE0-D3(BJ)": 16.76, "r²SCAN-D4": 16.72, "B2GP-PLYP-D3(BJ)": 16.74, "CCSD(T)": 16.87}, "agreement": "They agree on its sign, and span 0.15 eV (1% of ωB97M-V's).", "of_which_eV": {"zero-point": -0.27, "spin–orbit": 0.0}, "dissociation_energy_of_PH2(OiPr)⁺_into_these_in_ωB97M-V_eV": 8.13}, {"dissociative attachment": "e⁻ + PH2(OiPr) → PH(OiPr)⁻ + H", "eV": {"ωB97M-V": 2.43, "PBE0-D3(BJ)": 2.39, "r²SCAN-D4": 2.39, "B2GP-PLYP-D3(BJ)": 2.44, "CCSD(T)": 2.41}, "agreement": "They agree on its sign, and span 0.05 eV (2% of ωB97M-V's).", "of_which_eV": {"zero-point": -0.32, "spin–orbit": 0.0}}, {"dissociative attachment": "e⁻ + PH2(OiPr) → PH(OiPr) + H⁻", "eV": {"ωB97M-V": 2.51, "PBE0-D3(BJ)": 2.54, "r²SCAN-D4": 2.43, "B2GP-PLYP-D3(BJ)": 2.66, "CCSD(T)": 2.54}, "agreement": "They agree on its sign, and span 0.23 eV (9% of ωB97M-V's).", "of_which_eV": {"zero-point": -0.27, "spin–orbit": 0.0}}, {"ion pair": "e⁻ + PH2(OiPr) → PH(OiPr)⁺ + H⁻ + e⁻", "eV": {"ωB97M-V": 9.97, "PBE0-D3(BJ)": 10.22, "r²SCAN-D4": 10.13, "B2GP-PLYP-D3(BJ)": 10.17, "CCSD(T)": 10.08}, "agreement": "They agree on its sign, and span 0.25 eV (3% of ωB97M-V's).", "of_which_eV": {"zero-point": -0.25, "spin–orbit": 0.0}}]}, {"parts": [{"species": "PH2", "name": "phosphorus dihydride", "spins": {"PH2": "doublet", "PH2⁺": "singlet", "PH2⁻": "singlet"}, "in_ωB97M-V_eV": {"adiabatic ionisation energy": 9.68, "adiabatic electron affinity": 1.23}}, {"species": "OiPr", "name": "isopropoxyl radical", "spins": {"OiPr": "doublet", "OiPr⁺": "singlet", "OiPr⁻": "singlet"}, "in_ωB97M-V_eV": {"adiabatic ionisation energy, to OiPr⁺ (rearranged)": 5.56, "adiabatic electron affinity": 1.72}, "notes": ["OiPr⁺ has 1 stretched or broken C–H bond (1.89 Å) and 1 new O–H contact at a bonding distance (0.98 Å).", "In the search's def2-SVP, the lowest form with the neutral's bonds is a triplet 4.2 eV higher, which may not be a minimum."]}], "thresholds": [{"bond dissociation energy at 0 K": "PH2(OiPr) → PH2 + OiPr", "eV": {"ωB97M-V": 3.43, "PBE0-D3(BJ)": 3.22, "r²SCAN-D4": 3.11, "B2GP-PLYP-D3(BJ)": 3.39, "CCSD(T)": 3.44}, "agreement": "They agree on its sign, and span 0.33 eV (10% of ωB97M-V's).", "of_which_eV": {"zero-point": -0.23, "spin–orbit": 0.0}}, {"dissociative ionisation": "e⁻ + PH2(OiPr) → PH2⁺ + OiPr + 2 e⁻", "eV": {"ωB97M-V": 13.11, "PBE0-D3(BJ)": 13.22, "r²SCAN-D4": 13.27, "B2GP-PLYP-D3(BJ)": 13.18, "CCSD(T)": 13.23}, "agreement": "They agree on its sign, and span 0.16 eV (1% of ωB97M-V's).", "of_which_eV": {"zero-point": -0.23, "spin–orbit": 0.0}, "dissociation_energy_of_PH2(OiPr)⁺_into_these_in_ωB97M-V_eV": 4.51}, {"dissociative ionisation": "e⁻ + PH2(OiPr) → PH2 + OiPr⁺ (rearranged) + 2 e⁻", "eV": {"ωB97M-V": 8.99, "PBE0-D3(BJ)": 8.88, "r²SCAN-D4": 8.79, "B2GP-PLYP-D3(BJ)": 8.98, "CCSD(T)": 9.1}, "agreement": "They agree on its sign, and span 0.31 eV (3% of ωB97M-V's).", "of_which_eV": {"zero-point": -0.18, "spin–orbit": 0.0}, "dissociation_energy_of_PH2(OiPr)⁺_into_these_in_ωB97M-V_eV": 0.39}, {"dissociative attachment": "e⁻ + PH2(OiPr) → PH2⁻ + OiPr", "eV": {"ωB97M-V": 2.2, "PBE0-D3(BJ)": 2.08, "r²SCAN-D4": 1.98, "B2GP-PLYP-D3(BJ)": 2.28, "CCSD(T)": 2.22}, "agreement": "They agree on its sign, and span 0.30 eV (14% of ωB97M-V's).", "of_which_eV": {"zero-point": -0.25, "spin–orbit": 0.0}}, {"dissociative attachment": "e⁻ + PH2(OiPr) → PH2 + OiPr⁻", "eV": {"ωB97M-V": 1.71, "PBE0-D3(BJ)": 1.6, "r²SCAN-D4": 1.44, "B2GP-PLYP-D3(BJ)": 1.61, "CCSD(T)": 1.61}, "agreement": "They agree on its sign, and span 0.27 eV (16% of ωB97M-V's).", "of_which_eV": {"zero-point": -0.28, "spin–orbit": 0.0}}, {"ion pair": "e⁻ + PH2(OiPr) → PH2⁻ + OiPr⁺ (rearranged) + e⁻", "eV": {"ωB97M-V": 7.76, "PBE0-D3(BJ)": 7.73, "r²SCAN-D4": 7.67, "B2GP-PLYP-D3(BJ)": 7.87, "CCSD(T)": 7.88}, "agreement": "They agree on its sign, and span 0.21 eV (3% of ωB97M-V's).", "of_which_eV": {"zero-point": -0.2, "spin–orbit": 0.0}}]}], "notes": ["In ωB97M-V the lowest dissociative ionisation here is e⁻ + PH2(OiPr) → PH2 + OiPr⁺ (rearranged) + 2 e⁻, at 8.99 eV. It's the lowest in the other methods too.", "Of the thresholds given, the lowest whose ion keeps its own bonds is e⁻ + PH2(OiPr) → PH(OiPr)⁺ + H + 2 e⁻, at 10.74 eV.", "In ωB97M-V the lowest dissociative attachment here is e⁻ + PH2(OiPr) → PH2 + OiPr⁻, at 1.71 eV. It's the lowest in the other methods too."]}, "structures": [{"species": "PH2(OiPr)", "spin": "singlet", "in_ωB97X-D3(BJ)": {"parts": [{"part": "P", "count": 1, "Hirshfeld_charge_e": 0.13}, {"part": "H", "count": 2, "distances_Å": {"P–H": 1.431}, "Hirshfeld_charge_e": -0.03}, {"part": "OiPr", "count": 1, "distances_Å": {"P–O": 1.631}, "Hirshfeld_charge_e": -0.08}], "angles_degrees": {"H–P–H": [92], "H–P–O": [100, 102]}, "zero_point_energy_eV": 3.195, "atoms_Å": "P 0.000 0.000 0.000; H 1.230 0.723 -0.108; H 0.688 -1.253 0.018; C -0.120 0.617 -3.829; C 0.353 -0.220 -2.650; C 0.340 -1.714 -2.945; O -0.523 0.069 -1.544; H 0.528 0.451 -4.704; H -1.151 0.342 -4.100; H -0.101 1.687 -3.575; H 1.375 0.091 -2.364; H -0.675 -2.035 -3.229; H 0.657 -2.296 -2.067; H 1.027 -1.948 -3.774"}}, {"species": "PH2(OiPr)⁺", "spin": "doublet", "⟨S²⟩_in_ωB97M-V": 0.75, "starts_relaxed": {"by the learned potential": 26, "by DFT": 3}, "in_ωB97X-D3(BJ)": {"parts": [{"part": "P", "count": 1, "Hirshfeld_charge_e": 0.55, "Hirshfeld_spin": 0.65}, {"part": "H", "count": 2, "distances_Å": {"P–H": 1.406}, "Hirshfeld_charge_e": 0.09, "Hirshfeld_spin": 0.05}, {"part": "OiPr", "count": 1, "distances_Å": {"P–O": 1.543}, "Hirshfeld_charge_e": 0.28, "Hirshfeld_spin": 0.24}], "angles_degrees": {"H–P–H": [109], "H–P–O": [106, 113]}, "zero_point_energy_eV": 3.19, "atoms_Å": "P 0.000 0.000 0.000; H -0.111 -1.333 -0.433; H -1.045 0.283 0.907; C 2.785 2.092 0.380; C 1.990 1.291 1.387; C 0.900 2.049 2.110; O 1.400 0.113 0.640; H 3.337 2.879 0.916; H 2.123 2.580 -0.354; H 3.514 1.460 -0.146; H 2.651 0.768 2.092; H 1.371 2.835 2.719; H 0.217 2.556 1.407; H 0.330 1.403 2.795"}}], "run_times": ["ωB97X-D3(BJ) relaxations of a neutral species, with its vibrations, and its single points in four functionals and with spin–orbit coupling, and its ions at that structure, its Hartree–Fock orbitals and its dipole in small fields, in PySCF, 5 runs (1 to 14 atoms): 6 to 688 s each on 4 vCPUs (AMD EPYC, Intel Xeon).", "CCSD(T) in a quadruple-zeta basis, in PySCF, 12 runs (11 to 14 atoms): 56 to 964 s each on 8 vCPUs (AMD EPYC).", "search over the ions' shapes, conformers and spins, with the learned potential OrbMol-v2, 4 runs (3 to 14 atoms): 16 to 86 s each on 4 vCPUs (AMD EPYC).", "ωB97X-D3(BJ) relaxations of a cation, with its vibrations, and its single points in four functionals and with spin–orbit coupling, in PySCF, 5 runs (1 to 14 atoms): 4 to 469 s each on 4 vCPUs (AMD EPYC).", "ωB97X-D3(BJ) relaxations of an anion, in PySCF (14 atoms): 361 s on 4 vCPUs (AMD EPYC).", "search over shapes, conformers and spins, with the learned potential OrbMol-v2 (13 atoms): 36 s on 4 vCPUs (AMD EPYC).", "ωB97X-D3(BJ) relaxations of an anion, with its vibrations, and its single points in four functionals and with spin–orbit coupling, in PySCF, 4 runs (1 to 13 atoms): 4 to 556 s each on 4 vCPUs (AMD EPYC).", "CCSD(T) in a quadruple-zeta basis, in PySCF, 6 runs (1 to 3 atoms): 4 to 12 s each on 4 vCPUs (AMD EPYC)."]}